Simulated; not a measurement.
{"formula": "LaInO3", "space_group": "Pnma", "property": "doping limits", "method": {"name": "r²SCAN supercells of the charged native defects, at one k-point, corrected for their size, and set against HSE06's band edges", "program": "VASP 6.6.1, with our DFT code for the band edges and the permittivity, and pydefect 0.10.1 for the correction", "known_error": "Where two crystals' limits differed by 0.75 eV or more, the one with the lower value had reached the higher measured carrier density in 26 of 26 p-type pairs, mostly against three oxides, and 36 of 47 n-type ones, and in wide gaps the limits can be too hopeful by 0.7 eV or more."}, "notes": ["The limits are from vacancies of La, In and O; interstitial La, In and O; the antisites O on La, O on In, La on O, In on O and In on La. Net charges are in brackets, with any spin. With its electrons paired, each is taken at its usual charges, or, if it has none, at growing charges of both signs, up to one that is too great for it, and beyond 4 only as far as its ions' full charges lead. Unpaired electrons are tried where one of those states has a level for them. A listed state needn't be the defect's stable one anywhere in the gap, and at a high charge may include carriers that the host traps beside it. The supercell has 80 atoms, and its images lie 11.5 Å apart. There, at one mean-value k-point, away from Γ, VASP relaxed 92 defect structures with PBEsol, and then, with r²SCAN, each defect's best at each charge that it held. A relaxation stops, often at its first step in the second functional, once it is predicted to gain under 4 meV more in the first or 8 meV in the second, and that gain is counted. One that runs out of steps may have up to 50 meV left. The size correction (after Kumagai and Oba) uses a static permittivity of 22 to 28 by axis.", "A limit is the Fermi level at which the first of these native defects costs nothing, and says nothing of whether a dopant dissolves or is shallow.", "The remaining notes are on the crystal's structure and ground state.", "The gap in r²SCAN is typically 20 to 30% too narrow, by our tests."], "caution": "Some of these results are doubtful; see the notes after them.", "values": {"host_band_gap_eV": 4.3, "p_type_limit_above_valence_band_eV": 0.78, "n_type_limit_below_conduction_band_eV": 0.36, "growth_for_these_limits": "the best for each doping"}, "structure": {"cell": {"a": 5.95, "b": 8.251, "c": 5.735}, "sites": [["La", "4c", 0.0533, 0.25, 0.4845], ["In", "4a", 0, 0, 0], ["O", "4c", 0.4552, 0.25, 0.6129], ["O", "8d", 0.1983, 0.5597, 0.696]], "relaxed_in": "r²SCAN", "starting_structure": "a measured one from the Crystallography Open Database"}, "ground_state": {"method": "r²SCAN", "program": "our DFT code", "energy_above_hull_meV_per_atom": 0, "magnetic_order": "none"}, "notes_on_the_results": {"notes": ["Aligned by the mean electrostatic potential, HSE06's valence-band top lies 0.64 eV below r²SCAN's, and its conduction-band bottom 0.16 eV above r²SCAN's, whose gap is 3.51 eV with the supercell's settings. The chemical potentials are bounded by the crystal's competing phases, calculated in our DFT code with r²SCAN at 0 K, and by O₂ at 1000 K and 1 bar, with free energies from CODATA and the NIST-JANAF tables. Any lower form of its own formula is ignored.", "p-type limit: 0.78 eV, counted from the valence-band top into the gap. With the Fermi level there, the O vacancy (2+) costs nothing. This is in the growth that favours p-type doping most, with chemical potentials, counted from the elements at 0 K, of −7.56 eV for La, −3.13 eV for In and −1.10 eV for O, in equilibrium with O₂ gas at 1000 K and 1 bar and solid La₂O₃ from the Materials Project.", "In that growth, with the Fermi level at the valence-band top, the formation energies, in the order in which the donors would pin it, are −1.55 eV for the O vacancy (2+), −0.56 eV for In on O (5+), −0.43 eV for La on O (5+), 0.09 eV for interstitial In (3+), 0.62 eV for In on O (4+, spin 1/2), 1.52 eV for In on O (3+), 2.31 eV for La on O (4+, spin 1/2), 2.00 eV for interstitial La (3+), 1.12 eV for the O vacancy (+, spin 1/2), 3.43 eV for interstitial In (2+, spin 1/2), 5.62 eV for La on O (3+), 5.00 eV for In on O (2+, spin 1/2), 5.63 eV for interstitial La (2+, spin 1/2), 5.88 eV for O on In (2+, spin 3/2), 8.90 eV for La on O (2+, spin 1/2), 5.96 eV for O on In (+), 5.98 eV for O on La (+, spin 1), 6.21 eV for interstitial In (+), 8.05 eV for In on O (+) and 11.86 eV for La on O (+). Around the O vacancy (2+), its 2 nearest In (at first 2.18 Å away) move about 0.2 Å outwards, and its 2 nearest La (at first 2.38 to 2.50 Å away) move about 0.15 Å outwards.", "n-type limit: 0.36 eV, counted from the conduction-band bottom into the gap. With the Fermi level there, the In vacancy (3−) costs nothing. This is in the growth that favours n-type doping most, with chemical potentials, counted from the elements at 0 K, of −4.42 eV for La, 0.00 eV for In and −3.19 eV for O, in equilibrium with elemental In and solid La₂O₃ from the Materials Project.", "In that growth, with the Fermi level at the conduction-band bottom, the formation energies, in the order in which the acceptors would pin it, are −1.09 eV for the In vacancy (3−), −0.87 eV for the La vacancy (3−), −0.24 eV for In on La (2−), −0.16 eV for O on In (5−), 1.08 eV for O on La (5−), 0.57 eV for interstitial O (2−), 2.00 eV for O on In (4−, spin 1/2), 2.47 eV for O on La (4−, spin 1/2), 0.70 eV for In on La (−, spin 1/2), 2.22 eV for the La vacancy (2−, spin 1/2), 3.38 eV for O on In (3−), 3.57 eV for O on La (3−), 2.90 eV for the In vacancy (2−, spin 1/2), 7.16 eV for In on O (3−), 5.66 eV for O on La (2−, spin 1/2), 2.87 eV for interstitial O (−, spin 1/2), 5.75 eV for O on In (2−, spin 1/2), 6.75 eV for In on O (2−, spin 1/2), 6.87 eV for In on O (−), 8.49 eV for O on La (−) and 8.84 eV for O on In (−). Where a defect costs more at a greater charge, by these energies it never takes that charge with the Fermi level in the gap. Around the In vacancy (3−), its 6 nearest O (at first 2.17 Å away) move about 0.15 Å outwards.", "HSE06 often falls short in a gap this wide. DD-RSH-CAM, a hybrid whose exact exchange follows the crystal's screening in r²SCAN, puts the band edges 5.3 eV apart, by our DFT code and without spin–orbit coupling. In oxides that is often 0.5 eV or more too wide. With its edges in place of HSE06's, the same defects would give a p-type limit of 1.46 eV and an n-type limit of 0.65 eV. In our tests on four oxides and nitrides, published n-type limits lay within about 0.2 eV of DD-RSH-CAM's, and three p-type ones between the two hybrids'.", "O on La (3+), O on La (2+) and O on In (3+) are left out, since each doesn't hold that charge here, and takes electrons from the valence band or from distant atoms. La on O (−) is left out, since it doesn't hold that charge here, and gives electrons to the conduction band or to distant atoms. Whether a defect holds a charge was tested only in PBEsol or r²SCAN, so a state that is left out might be held with the Fermi level between r²SCAN's band edge and HSE06's. A hole or an electron in a wide orbital that is made of a band's own states is taken to move with that band's edge from r²SCAN to HSE06. The formation energies above include that change, which is 0.64 eV for O on In (2+, spin 3/2) and 0.64 eV for the In vacancy (2−, spin 1/2).", "The remaining notes are on the crystal's structure and ground state.", "Only estimates put some other structures of this formula higher, so one may still be lower. They rest partly on a stored DFT result in our DFT code's r²SCAN, and partly on structures that a learned potential relaxed, and DFT didn't."]}, "run_times": {"this_property": ["Our DFT code, r²SCAN single point (20 atoms, 36 k-points): 11 s on 4 vCPUs (Intel Xeon 6975P-C).", "Our DFT code, HSE06 single point with band energies (20 atoms, 24 k-points, bands at 2 k-points): 52 s on 16 vCPUs (AMD EPYC).", "Our DFT code, r²SCAN single point with band energies (20 atoms, 64 k-points, bands at 4 k-points): 9 s on 4 vCPUs (AMD EPYC 9R45).", "Our DFT code, r²SCAN DFPT Γ-point phonons, permittivity and Born charges with their ground state (20 atoms, 36 k-points, further k-points of its own for the field's response): 1.9 min on 4 vCPUs (AMD EPYC 9R45).", "pydefect, finite-size charge corrections, 136 runs: 1 to 3 s each on 4 vCPUs (AMD EPYC), summing to 5.2 min.", "Our DFT code, r²SCAN DFPT permittivity and Born charges with their ground state (20 atoms, 36 k-points, further k-points of its own for the field's response): 65 s on 4 vCPUs (Intel Xeon).", "Our DFT code, RPA@r²SCAN dielectric matrix at one q-point with its ground state (20 atoms, 2 k-points, 1,174 empty bands, 150 eV screening cutoff): 25 s on 16 vCPUs (AMD EPYC).", "Our DFT code, DD-RSH-CAM single point (20 atoms, 24 k-points): 38 s on 16 vCPUs (AMD EPYC).", "Our DFT code, DD-RSH-CAM's screened stand-in single point with band energies (20 atoms, 24 k-points, bands at 2 k-points): 77 s on 16 vCPUs (AMD EPYC).", "Its runs, timed or not, include those on the perfect crystal, and any on an element, but not those behind its hull of competing phases."]}}